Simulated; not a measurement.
{"property": "capture of carriers at a defect's level", "host": "4H-SiC", "formula": "SiC", "space_group": "P6_3mc", "defect": "Se on a site of C", "symbol": "Se_C", "level": "(+1/0)", "lies_on": "the hexagonal site of C", "series": ["Capture at the levels of Se_C in 4H-SiC", "Capture at the (+1/0) level of Se_C in 4H-SiC, alone and with a neighbouring defect", "Capture at the (+1/0) level of defects on a site of C in 4H-SiC", "Capture at the (+1/0) level of Se on a group-IV site, in several hosts"], "method": "Every value is calculated by DFT, and not measured, in our plane-wave PAW DFT code. Each is under its method's name: the screened hybrid HSE06; DD-r²SCAN, which is r²SCAN with a share of 1/ε∞ = 0.151 of unscreened exact exchange; the middle-range hybrid HISS; or plain r²SCAN, whose gap is too narrow. The cell has 160 sites, on r²SCAN's lattice, with a shifted 2×2×2 k-mesh and smooth cutoffs centred on 390 eV (HSE06 and HISS) and 450 eV (DD-r²SCAN and r²SCAN). Each charge's start came from a search of many sites, shapes and spins in r²SCAN and HSE06. HSE06 relaxed those starts. To find two states that a downhill path joins, one charge's structure is then given the other charge and relaxed. Each method relaxed both states at those spins, and followed each along the line through the minima, with closed shells kept unpolarised. Lower electronic states were searched for at both minima's structures, and not at the other points. The points take a looser SCF tolerance than the default, which moved a test's energy by under 0.2 meV. Where the carrier leaves its orbital on the defect, the difference of the two curves is extended as a straight line. Levels have Kumagai and Oba's correction (Phys. Rev. B 89, 195205), and count from that method's own band edges. The ions beyond the cell are added, as a second vibration that a point charge displaces, to the relaxation energies, Huang–Rhys factors, light, barriers and cross-sections. Cross-sections follow Alkauskas, Yan and Van de Walle (Phys. Rev. B 90, 075202), on each method's anharmonic curves. All take HSE06's electron–phonon coupling with the bands within 26 meV of the edge, uncorrected for the cell's charge, and a point charge's Sommerfeld factor at HSE06's harmonic mean mass. That analysis is by our own code. There is no spin–orbit coupling, dispersion term, vibrational entropy or narrowing of the gap by vibrations.", "lab_check": {"result": "This kind missed most of the marks that were set before it was compared with measurements. Only its levels passed. The figures are HSE06's, mostly for Si, Ge and GaN, and no gate oxide or silicon nitride was checked.", "levels": "Passed in HSE06 and DD-r²SCAN, and missed in the other two. 55 of 57 were found, and missed by 0.13 eV on average (10% of the gap), and by up to 0.67. DD-r²SCAN's missed by 0.13, HISS's by 0.18 and r²SCAN's by 0.28. Differences within a host missed by 0.14 eV, which is 90% of their mean size, though those over 0.2 eV had the right sign in 93% of pairs. The only three in oxides (Ga₂O₃ and ZnO) were all about 0.4 eV too shallow (34 to 71% of their depth). HSE06's gaps of GaN and AlN are 8% too narrow, and the other hybrids' 5 to 16% too wide. Oxides' gaps may be further off.", "relaxation_energies": "Missed. 20 were too large by 0.17 eV on average (53% of the measured mean), as an offset and not a factor, and the other hybrids' were larger still. In GaN about 0.07 eV of that comes from how the measured ones are defined. Changes within a host were good to 28%, and those over 0.1 eV had the right sign in 96% of pairs. Ten phonon energies were 37% too low, largely as they leave out the ions beyond the cell.", "light": "Missed. All 16 energies were too low, by 0.45 eV on average (17%; DD-r²SCAN's missed by 12% and HISS's by 11%) and by up to 1.3 in ZnO, though changes over 0.2 eV within a host all had the right sign. Ten widths in GaN were within 11% on average, but their order was unreliable.", "cross_sections": "Missed badly. 30 of 44 got a value. The 16 that release under three times their relaxation energy were off by a median factor of 10, and by up to 10⁵. The other 14 were off by a median factor of about 6,000, and by up to 10¹⁰ or more, nearly all too low, as were all 7 at attractive centres.", "barriers": "Missed. The cross-sections' own had a value for only 11, which missed by 0.02 eV on average, or as much as their size. Of the 16 classical barriers on the curves, 8 were under 0.1 eV, and the rest were 0.12 to 2.3 eV. So a high barrier or a small cross-section here doesn't show that the real capture is slow."}, "known_error": "A random sample, of 69 levels of 25 defects, was repeated in HSE06 in a cell about twice as large, at one k-point. In gaps over 2 eV the levels moved by 0.3% of the gap on average, the relaxation energies by 1.5% of their mean and the barriers by 5% of theirs. In narrower gaps those were 1.3%, 7% and 27%, the last mostly in a few cases. Cross-sections typically moved under twofold, but at worst by over 10⁵ (in Ge). By the later, fuller set of those repeats, about one in nine distances between the minima, and one in seven Huang–Rhys factors, moved by 10% or more. Searching 26 crossings in all coordinates changed their barriers by about 20% of their mean, and lowered 5 by over 0.1 eV. In a small cell, VASP's HSE06 repeated 172 sums of the two relaxation energies to 0.3% of their mean in the wider gaps, and to 0.5% in the narrower. In one more it ended in another electronic state, and was 55% higher. A barrier that rests on an extended curve is rough. Searching 47 defects again, with three times the random moves, found a state that was over 0.1 eV lower at 5 of their 154 stable charges (3%), all in oxides.", "definitions": "Q is the mass-weighted distance along the straight line from the higher charge's minimum (x = 0) to the lower's (x = 1). A charge's relaxation energy is its energy at the other's structure above its own minimum. Its phonon energy is from the cell's curvature along Q about that minimum, and its Huang–Rhys factor counts the phonons in its relaxation. A barrier on the curves is the least classical energy at which the two states meet, with the carrier at its band's edge. Tunnelling or a crossing off the line can make a real activation energy far lower, and a repulsive centre's field adds to it. Marcus's is (released − λ)²/4λ, for the mean relaxation energy λ, where the two are within twofold. A capture is inverted if it releases more than the final charge's relaxation energy. Light's energies are vertical ones, between the level and that band's edge. They're given where they lie in the gap and both charges keep the carrier on the defect, and don't show that it glows. A width is at half height, for a Gaussian. It takes one vibration along the line for all those in the cell, and so is narrower than they would give wherever soft and stiff ones both take part. A cross-section is for direct capture by many phonons alone, into one final structure, and is the coefficient over √(3kT/m), with the density-of-states mass. It leaves out capture through excited or hydrogen-like states, other vibrations, Auger capture and light, so a real one can be far larger. The carrier is taken to be in its band, though many oxides trap holes by themselves. A host's atom between the sites, with an empty site beside it, has sometimes just swung aside by about 1 Å, with its bonds whole. A small v is a vacancy.", "band_gap_eV": {"HSE06": 3.14, "DD-r²SCAN": 3.5, "HISS": 3.68, "r²SCAN": 2.61}, "level_above_valence_band_eV": {"HSE06": 2.74, "DD-r²SCAN": 2.93, "HISS": 3.17, "r²SCAN": 2.33}, "distance_between_the_minima_u½Å": {"HSE06": 1.15, "DD-r²SCAN": 1.11, "HISS": 1.15, "r²SCAN": 1.08}, "longest_move_of_an_atom_Å": {"HSE06": 0.16, "DD-r²SCAN": 0.15, "HISS": 0.15, "r²SCAN": 0.15}, "part_of_each_relaxation_energy_from_ions_beyond_the_cell_eV": 0.09, "states": [{"charge": 1, "net_spin_μB": 1, "structure_in_HSE06": "One Se lies on a 4-fold site of C, with 4 Si at 2.24 to 2.36 Å.", "relaxation_energy_eV": {"HSE06": 0.54, "DD-r²SCAN": 0.59, "HISS": 0.66, "r²SCAN": 0.48}, "phonon_energy_meV": {"HSE06": 48, "DD-r²SCAN": 55, "HISS": 56, "r²SCAN": 48}, "Huang_Rhys_factor": {"HSE06": 10.0, "DD-r²SCAN": 9.9, "HISS": 11.0, "r²SCAN": 8.9}}, {"charge": 0, "net_spin_μB": 0, "structure_in_HSE06": "Of the host's other atoms, these have drawn together: Si–Si from 3.08 to 2.49 Å, Si–Si from 3.08 to 2.50 Å and Si–Si from 3.08 to 2.49 Å.", "relaxation_energy_eV": {"HSE06": 0.33, "DD-r²SCAN": 0.39, "HISS": 0.44, "r²SCAN": 0.29}, "phonon_energy_meV": {"HSE06": 49, "DD-r²SCAN": 54, "HISS": 57, "r²SCAN": 46}, "Huang_Rhys_factor": {"HSE06": 5.6, "DD-r²SCAN": 6.3, "HISS": 6.9, "r²SCAN": 5.0}}], "electron_capture": {"reaction": "Se_C(+1) + e⁻ → Se_C(0)", "centre": "attractive", "energy_released_eV": {"HSE06": 0.4, "DD-r²SCAN": 0.57, "HISS": 0.51, "r²SCAN": 0.28}, "barrier_rests_on_an_extended_curve_in": "HSE06, DD-r²SCAN and HISS", "barrier_on_the_curves_eV": {"HSE06": 0.01, "DD-r²SCAN": 0.04, "HISS": 0.01, "r²SCAN": 0.0}, "Marcus's_barrier_eV": {"HSE06": 0.0, "DD-r²SCAN": 0.0, "HISS": 0.0, "r²SCAN": 0.01}, "emitted_light_eV": {"HSE06": 0.07, "DD-r²SCAN": 0.18, "HISS": 0.07}, "absorbed_light_that_frees_the_carrier_eV": {"HSE06": 0.93, "DD-r²SCAN": 1.16, "HISS": 1.17, "r²SCAN": 0.76}, "doubts_on_the_cross_section": "A value over 1.2e-13 cm² passes what s-wave scattering allows at 300 K, so it only shows that the capture is very fast.", "direct_multiphonon_cross_section_at_300_K_cm²": {"HSE06": 3.3e-13, "DD-r²SCAN": 1.7e-13, "HISS": 2.8e-13, "r²SCAN": 3.3e-13}, "its_range_among_the_hybrids_in_decades": 0.3, "in_HSE06": {"coupling_eV_per_u½Å": 0.11, "coupling_taken_at": "Se_C(0)", "Sommerfeld_factor_at_300_K": 9.5, "coefficient_at_300_K_cm³_per_s": 6.5e-06, "cross_section_cm²": {"150 K": 6.4e-13, "450 K": 2.2e-13}, "its_activation_energy_near_300_K_eV": -0.02}}, "hole_capture": {"reaction": "Se_C(0) + h⁺ → Se_C(+1)", "centre": "neutral", "energy_released_eV": {"HSE06": 2.74, "DD-r²SCAN": 2.93, "HISS": 3.17, "r²SCAN": 2.33}, "barrier_on_the_curves_eV": {"HISS": "over 2.5"}, "Marcus's_barrier_eV": {"HSE06": "over 2.5", "DD-r²SCAN": "over 2.5", "HISS": "over 2.5", "r²SCAN": 2.47}, "emitted_light_eV": {"HSE06": 2.21, "DD-r²SCAN": 2.34, "HISS": 2.51, "r²SCAN": 1.85}, "its_width_at_0_K_eV": {"HSE06": 0.47, "DD-r²SCAN": 0.5, "HISS": 0.53, "r²SCAN": 0.46}, "absorbed_light_that_frees_the_carrier_eV": {"HSE06": 3.08, "DD-r²SCAN": 3.32, "HISS": 3.61}, "doubts_on_the_cross_section": "In HSE06 the capture releases over three times its relaxation energy, where one vibration gives far too little, and other routes usually take over.", "direct_multiphonon_cross_section_at_300_K_cm²": {"HSE06": "under 1e-24", "DD-r²SCAN": "under 1e-24", "HISS": "under 1e-24", "r²SCAN": "under 1e-24"}, "in_HSE06": {"coupling_eV_per_u½Å": 0.0047, "coupling_taken_at": "Se_C(+1)", "Sommerfeld_factor_at_300_K": 1.0}}, "agreement_between_methods": {"the_level_lies": {"in the gap's upper half": "HSE06, DD-r²SCAN, HISS and r²SCAN"}, "the_lower_barrier_on_the_curves_is": {"the electron's": "HSE06, DD-r²SCAN, HISS and r²SCAN"}, "the_electron's_capture_is": {"inverted": "HSE06, DD-r²SCAN and HISS", "not inverted": "r²SCAN"}, "the_hole's_capture_is": {"inverted": "HSE06, DD-r²SCAN, HISS and r²SCAN"}, "range_of_λ_among_the_hybrids_as_percent_of_its_mean": 23}, "atoms_in_HSE06": {"orbital_that_takes_the_carrier": "By Löwdin's projections at x = 0.5 and one k-point, which can make like atoms differ, it has 26% on Si4 (mostly p), and 19% on the half of the atoms that is furthest from the defect.", "bonds_and_near_distances_that_change_most_Å_from_+1_to_0": ["Si4–Si6 2.663 → 2.488", "Si5–Si4 2.654 → 2.488", "Si4–Si7 2.666 → 2.504", "Si4–Se1 2.363 → 2.485", "Si6–C2 1.900 → 1.946", "Si5–C1 1.885 → 1.927"], "columns": "atom | place at x = 0, in Å from the defect's middle | move to x = 1, in Å | moments at x = 0 and 1, in μB | Bader charges likewise", "nearest_atoms": ["Se1 | 0.00 0.00 0.00 | 0.03 -0.01 0.02 | 0.02 0.00 | -1.48 -1.46", "Si1 | -0.07 2.12 0.71 | -0.01 -0.01 -0.01 | 0.01 0.00 | 2.82 2.81", "Si2 | -1.88 -1.00 0.70 | 0.01 0.01 -0.01 | 0.01 0.00 | 2.82 2.81", "Si3 | -0.07 0.04 -2.25 | 0.00 0.00 0.03 | 0.00 0.00 | 2.81 2.81", "Si4 | 1.93 -1.11 0.79 | 0.13 -0.07 0.06 | 0.21 0.00 | 2.50 2.01", "Si5 | 3.04 -3.52 0.61 | 0.00 0.06 0.03 | 0.06 0.00 | 2.85 2.82", "Si6 | 3.04 -1.75 3.12 | 0.00 0.00 -0.07 | 0.07 0.00 | 2.83 2.80", "Si7 | 4.58 -0.87 0.61 | -0.04 -0.03 0.02 | 0.06 0.00 | 2.85 2.82", "C1 | 3.01 -5.29 -0.03 | 0.00 0.02 0.01 | 0.01 0.00 | -2.86 -2.85", "C2 | 3.02 -1.74 5.02 | 0.00 0.00 -0.02 | 0.01 0.00 | -2.86 -2.85"]}, "curves_in_HSE06": {"columns": "x | Q in u½Å | the cell's energy in eV above its own minimum, of Se_C(+1) | of Se_C(0). Brackets mark a point that the curve leaves out, as one charge's electrons are changing their state there or before it, and a dash one that wasn't obtained.", "points": ["-2.91 | -3.34 | 2.613 | –", "-2.46 | -2.83 | 1.645 | –", "-1.62 | -1.85 | 0.528 | (0.876)", "-0.59 | -0.68 | 0.096 | (0.449)", "0.00 | 0.00 | 0.000 | 0.243", "0.25 | 0.29 | 0.024 | 0.155", "0.50 | 0.57 | 0.103 | 0.078", "0.75 | 0.86 | 0.243 | 0.022", "1.00 | 1.15 | 0.449 | 0.000", "1.65 | 1.89 | 1.333 | 0.201", "2.10 | 2.40 | 2.250 | 0.634", "2.57 | 2.94 | 3.527 | 1.426", "3.03 | 3.48 | 5.155 | 2.625"]}, "host_crystal": {"primitive_cell_Å": ["3.0779 0.0000 0.0000", "-1.5390 2.6655 0.0000", "0.0000 0.0000 10.0772"], "supercell_matrix": [[0, 4, 0], [2, -1, -1], [-5, -2, 0]], "nearest_image_Å": 12.3, "means_over_directions_in_r²SCAN": {"optical_permittivity": 6.64, "static_permittivity": 10.0, "mean_longitudinal_optical_phonon_meV": 121}, "masses_of_one_band_and_valley_in_HSE06": {"electron": {"density_of_states": 0.35, "harmonic_mean": 0.34}, "hole": {"density_of_states": 1.6, "harmonic_mean": 0.68}}}, "run_times": ["HSE06 relaxation and search for lower electronic states in our DFT code, 3 runs (160 atoms): 26 to 27 s each on one H200.", "HSE06 in our DFT code: both charges' relaxations, the points of both curves, and the searches for lower electronic states (160 atoms): 181 s on one H200.", "HSE06 relaxation of the perfect supercell, and band edges in the primitive cell, in our DFT code (160 atoms): 12 s on one H200.", "HSE06 electron–phonon couplings with the band edges in our DFT code (160 atoms): 91 s on one H200.", "DD-r²SCAN in our DFT code: both charges' relaxations, the points of both curves, and the searches for lower electronic states (160 atoms): 240 s on one H200.", "DD-r²SCAN relaxation of the perfect supercell, and band edges in the primitive cell, in our DFT code (160 atoms): 13 s on one H200.", "HISS in our DFT code: both charges' relaxations, the points of both curves, and the searches for lower electronic states (160 atoms): 212 s on one H200.", "HISS relaxation of the perfect supercell, and band edges in the primitive cell, in our DFT code (160 atoms): 33 s on one H200.", "r²SCAN in our DFT code: both charges' relaxations, the points of both curves, and the searches for lower electronic states (160 atoms): 905 s on 32 vCPUs (AMD EPYC).", "r²SCAN relaxation of the perfect supercell, and band edges in the primitive cell, in our DFT code (160 atoms): 23 s on 32 vCPUs (AMD EPYC)."]}